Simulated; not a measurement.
{"formula": "Cr3Mn5", "space_group": "Cmmm", "property": "magnetocrystalline anisotropy and orbital moments", "method": {"name": "r²SCAN with spin–orbit coupling, in the projected form, by second variation, summed by tetrahedra, without the spins' canting", "program": "dft", "known_error": "On 20 ferromagnetic metals in our tests, given their measured structures and orders, it had the measured easy direction for 16 and the anisotropy constant within a factor of two for 10, but another order can reverse its sign. r²SCAN has no unique form for spins that can tilt. On 60 random magnets with small cells, in the DFT code but with smearing, older PAW data and coarser k-meshes, the spin–orbit part in its multicollinear form, which we trust less, differed from the projected form's by a median of 21%, and had the other sign for 6."}, "notes": ["The anisotropy is for 0 K, and includes the dipolar energy. We haven't tested the orbital moments against measurements.", "The remaining notes are on the crystal's structure and ground state.", "r²SCAN puts the magnetic metals Cr, Fe and Co too low in energy beside many of their compounds, so one that has been made can seem unstable, most of all where that element is among its competing phases.", "r²SCAN can give a metal moments that are too large, or that the real one lacks, and can choose the wrong order.", "r²SCAN's large moments on Cr or Mn made several metals' volumes over 5% too large in our tests."], "caution": "Some of these results are doubtful; see the notes after them.", "values": {"anisotropy_constant_MJ_per_m3": 0.0027, "anisotropy_energy_meV_per_magnetic_atom": 0.0002, "easy_axis": "b", "hard_axis": "c", "direction_is_clear_of_the_k_point_error": false, "spin_magnetisation_T": 0.13, "orbital_moments_μB": {"spins along b": {"Cr1": -0.017, "Cr2": -0.017, "Mn1": 0.007, "Mn2": 0.008, "Mn3": 0.006}, "spins along a": {"Cr1": -0.016, "Cr2": -0.016, "Mn1": 0.007, "Mn2": 0.007, "Mn3": 0.007}}}, "structure": {"cell": {"a": 6.038, "b": 8.736, "c": 4.364}, "sites": [["Cr", "2a", 0, 0, 0], ["Cr", "4j", 0, 0.2471, 0.5], ["Mn", "2b", 0.5, 0, 0], ["Mn", "4e", 0.25, 0.25, 0], ["Mn", "4h", 0.2511, 0, 0.5]], "relaxed_in": "r²SCAN", "starting_structure": "a calculated one from the Alexandria database"}, "ground_state": {"method": "r²SCAN", "program": "dft", "energy_above_hull_meV_per_atom": 17, "magnetic_order": "ferrimagnetic", "kind_of_order_is_decided_in_this_method": false}, "notes_on_the_results": {"notes": ["In the calculated order, spins are opposed in all of the Cr2–Mn3 pairs at 2.64 Å and in all of the Mn1–Mn3 pairs at 2.65 Å. An element's sites are numbered as they come in the structure. The real crystal's pattern can be another.", "Spin–orbit coupling is added to the collinear state by second variation. In r²SCAN the spin moments within atomic spheres are Cr1 −3.07, Cr2 −3.06, Mn1 −3.80, Mn2 3.71, Mn3 3.71 μB. The magnetic atoms are taken to be those of Cr1, Cr2, Mn1, Mn2 and Mn3.", "The easiest direction comes out as b. Spins along a cost 0.0002 meV per magnetic atom more, and along c, the hardest, 0.0036. The barrier between the first two is K = 0.0027 MJ/m³, to within about 0.0081 from the k-points and how they are summed. K is too near its error, so which direction is easier isn't settled.", "In meV per magnetic atom, the energy along a less that along b is made of +0.0095 from spin–orbit coupling in second variation with smearing, +0.0002 from removing the smearing and −0.0095 from the dipolar fields between the atoms (without a sample's shape). Half the change in each element's spin–orbit energy is Cr +0.0089, Mn +0.0008. That splits what two elements cause together equally between them, and would add up to the first part if second order were exact.", "Orbital moments are means over a site's atoms, projected on orthogonalised (Löwdin) atomic orbitals, in second variation, and positive where parallel to the atom's spin.", "The anisotropy field 2|K|/M would be 0.051 T and the hardness 0.44, but no field, magnetic hardness or energy product is given as a value, since K's sign isn't settled.", "The dipolar part is summed over the spin density of the run without spin–orbit coupling. It leaves out each atom's field on itself, taking an atom to be all the points that lie nearest to it. With touching spheres as the atoms, it would be −0.0094 meV per magnetic atom, in place of −0.0095.", "In its projected form, r²SCAN sees the spin density only along the direction that is being tested, so a tilt of the spins away from that direction has no exchange field. Symmetry lets the spins cant when they lie along some of these directions. The projected form leaves out the energy of that canting, which can exceed the whole anisotropy, and reverse its sign.", "The finest k-mesh has 3,528 points. The directions' energies are summed on it by tetrahedra, which have no smearing but converge more slowly with the k-mesh. The density, the spin and orbital moments and the elements' shares have a Gaussian smearing of 0.1 eV. The PAW data and the cutoff, of 528 eV, are the defaults of the DFT code.", "The remaining notes are on the crystal's structure and ground state.", "The magnetic order is undecided, since the lowest states are too close to rank with confidence."]}, "run_times": {"this_property": ["r²SCAN single point (8 atoms, 441 k-points, spin-polarised): 26 s on 4 vCPUs (Intel Xeon).", "NumPy and SciPy, dipolar sum over the spin density: 5 s on 4 vCPUs (Intel Xeon).", "r²SCAN single point with force-theorem magnetic anisotropy, continued from the converged state (8 atoms, 441 k-points, 3,528-point k-mesh for the non-self-consistent bands, spin-polarised): 4.9 min on 4 vCPUs (Intel Xeon).", "Together these used 22 vCPU-minutes."]}}